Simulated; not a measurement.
{"fragment": "CH3C(C)CH2", "formula": "C4H5", "face": "TaSi₂(10-12)", "about": "Part of a network of reactions for the thermal atomic layer deposition of TaSi2 on itself. The slab was cut from the crystal at rev-vdW-DF2's lattice (a = 4.800, c = 6.586 Å), and is 7.6 Å thick, with its lowest 52% of atoms held and Si outermost. In rev-vdW-DF2 it had the lowest surface energy of 24 endings of 6 low-index faces that aren't polar, each in its smallest cell, at chemical potentials midway between those of the film's equilibria with its two neighbouring solids. In rev-vdW-DF2's tests of this slab with Cl, CO and an adatom, a finer k-mesh than the energies' moved an energy of adsorption by up to 0.009 eV (0.6%), a wider cell (where the site was the same) by 0.01 eV (0.7%), and more held layers by 0.06 eV (3.8%), where the percentages are of those energies' mean size.", "method": "Plane-wave PAW DFT. rev-vdW-DF2 made the structures and vibrations, from starts that learned potentials proposed, and r²SCAN+rVV10, optB88-vdW and RPBE are single points on those structures. optB88-vdW is close kin to rev-vdW-DF2, so their agreement shows little, and RPBE has no dispersion, so it binds large fragments too weakly. A star marks what is adsorbed. Each fragment is alone in its cell on a clean face, where a film that grows is crowded and rough. Energies are electronic, with no zero-point energy unless they say so. The slab is Ta27Si60, with its lowest 45 atoms held, in a cell of 1.53 nm² by 25 Å, with a dipole correction. Its k-mesh is 2×2 shifted for structures and 3×3 shifted for energies, which are extrapolated from a Gaussian smearing of 0.2 eV. Each energy had a search for lower electronic states. rev-vdW-DF2's also tested for a magnet, and the other methods have spin only where it found one. Free molecules and solids were relaxed in rev-vdW-DF2 too, in cells and meshes of their own, and each method has one cutoff for them and the slab. Atoms count as bonded within 1.22 times the sum of their covalent radii plus 0.1 Å, and hollows of different stacking aren't told apart. Wavenumbers are with the slab held still, so by the reduced mass the stretch of a bond to one of its atoms is too low, by up to about half where that atom is much the lighter.", "search": "The learned potential PET-MAD relaxed 112 starts, which were made by docking it at random sites. It then tried 64 changes to the lowest. Another learned potential relaxed 144 more starts. DFT relaxed 3 of the proposed structures.", "known_errors": ["Against 9 binding energies of H, O and small molecules on Ru, Rh and Ir, derived from measurements, the mean absolute error was 0.33 eV (29% of the mean size) in rev-vdW-DF2, 0.49 (43%) in r²SCAN+rVV10, 0.33 (29%) in optB88-vdW and 0.29 (25%) in RPBE. In rev-vdW-DF2, all of them were too strong. RPBE's error is mostly that of NH₃ and two alkanes, which it binds too weakly or not at all. In rev-vdW-DF2, 7 differences between them of over 0.2 eV (0.61 on average) were 25% off, and 100% had the right sign. So rev-vdW-DF2 missed our pass mark (0.2 eV and 25%, with differences under 50% off and 85% right in sign). Trends between faces are barely tested. No measured case had a halogen, a precursor or a large ligand, or was on Mo or a compound.", "A random 75 early fragments were searched again, about three times as hard and from another seed. In rev-vdW-DF2 that found a state over 0.1 eV lower (3% of a mean formation energy) in 6 of them, by at most 0.8 eV. The larger ones among them had had about 50 to 65 starts on PET-MAD, where later ones have 112."], "first_starts_that_became_something_else_on_PET-MAD": {"cyclo[C(CH3)CCH2]*": 5}, "formation_energy_eV": {"reaction": "4 CH4(g) → CH3C(C)CH2* + 5.5 H2(g)", "rev-vdW-DF2": 3.0, "r²SCAN+rVV10": 3.4, "optB88-vdW": 3.0, "RPBE": 4.49, "range": "1.49 eV, 43% of their mean size (0.40 eV without RPBE)", "signs": "agree"}, "in_rev-vdW-DF2": {"bonded": "C to 1 Si and 2 Ta; C to 1 Ta; C to 1 Si and 1 Ta", "bonds_to_the_slab_Å": {"C1–Si(s)": [1.87], "C1–Ta(s)": [2.22, 2.3], "C2–Ta(s)": [2.35], "C3–Si(s)": [2.04], "C3–Ta(s)": [2.57]}, "own_bonds_Å": {"C1–C2": 1.4, "C2–C3": 1.51, "C3–H4": 1.11, "C3–H5": 1.1, "C2–C6": 1.51, "C6–H7": 1.1, "C6–H8": 1.1, "C6–H9": 1.1}, "bader_charge_e": -1.81, "bader_charges_e": {"C1": -1.25, "C2": -0.12, "C3": -0.62, "H4": 0.06, "H5": 0.04, "C6": 0.03, "H7": 0.01, "H8": 0.01, "H9": 0.01}, "work_function_eV": {"clean": 4.94, "with_it": 4.52}, "d_band_centre_of_the_bonded_atoms_when_clean_eV": 0.59, "largest_move_of_a_slab_atom_Å": 0.88, "wavenumbers_cm-1": "128 171 187 231 281 309 386 465 508 606 694 830 953 980 1029 1099 1162 1327 1349 1383 1418 1429 2798 2915 2984 2998 3019", "poses_and_their_eV_above_it_on_the_structures_mesh": [["C to 1 Si and 2 Ta; C to 1 Ta; C to 1 Si and 1 Ta", 0.0], ["C to 2 Si and 1 Ta; C to 1 Si", 0.03], ["C to 1 Si and 2 Ta; C to 1 Si", 0.4]], "structure_Å": "C1 0.00 0.00 0.09; C2 1.04 0.11 1.02; C3 1.89 1.36 1.00; H4 1.19 2.22 1.15; H5 2.65 1.33 1.79; C6 1.19 -0.77 2.23; H7 0.77 -1.77 2.04; H8 0.66 -0.32 3.08; H9 2.25 -0.89 2.52; Ta(s) -1.06 1.06 -1.55; Ta(s) 1.93 -0.04 -1.15; Si(s) -1.28 -1.35 -0.11; Si(s) 2.80 2.45 -0.47"}, "notes_on_the_results": {"doubts": ["It moves an atom of the slab by 0.88 Å, so it doesn't simply lie on the face as that was cut."]}, "run_times": ["a search for a fragment's poses with the learned potential PET-MAD (96 atoms): 567 s on 16 vCPUs (AMD EPYC).", "relaxations with a learned potential, and not DFT (96 atoms): 26 s on one shared H100.", "rev-vdW-DF2 relaxation of a slab, 4 runs (87 to 96 atoms): 36 to 490 s each on 16 vCPUs (AMD EPYC, Intel Xeon).", "rev-vdW-DF2 single point on a slab, with a search for lower electronic states, 4 runs (87 to 96 atoms): 24 to 1,206 s each on 16 vCPUs (AMD EPYC, Intel Xeon).", "r²SCAN+rVV10 single point on a slab, with a search for lower electronic states, 2 runs (87 to 96 atoms): 135 to 177 s each on 16 vCPUs (AMD EPYC).", "optB88-vdW single point on a slab, with a search for lower electronic states, 2 runs (87 to 96 atoms): 43 to 73 s each on 16 vCPUs (AMD EPYC).", "RPBE single point on a slab, with a search for lower electronic states, 2 runs (87 to 96 atoms): 48 to 65 s each on 16 vCPUs (AMD EPYC).", "rev-vdW-DF2 force constants of an adsorbate by finite differences in the DFT code, 2 runs (96 atoms): 666 to 994 s each on 16 vCPUs (AMD EPYC, Intel Xeon)."]}